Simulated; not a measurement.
{"formula": "Cu3N", "space_group": "Pm-3m", "property": "Raman spectrum", "method": {"name": "harmonic modes at Γ, from force constants and Born charges by perturbation theory in r²SCAN", "program": "The DFT code, with our own scripts for the modes and their symmetries", "known_error": "In our tests on 40 insulators, half of 110 measured Raman lines were met within 1.4%, and nine in ten within 7%."}, "caution": "The crystal's structure or ground state is in some doubt; see the notes after the results.", "structure": {"cell": {"a": 3.788}, "sites": [["Cu", "3c", 0, 0.5, 0.5], ["N", "1b", 0.5, 0.5, 0.5]], "relaxed_in": "r²SCAN", "starting_structure": "a measured one from the Crystallography Open Database"}, "values": {"lines_allowed_by_symmetry": 0, "strongest_line_cm-1": null, "strongest_line_percent_of_area": null, "strongest_line_efficiency_1e-9_per_cm_per_sr": 0, "total_efficiency_1e-9_per_cm_per_sr": 0, "lines": [], "optical_modes_by_where_symmetry_allows_them": {"infrared": "2T1u", "neither Raman nor infrared": "T2u"}, "mean_electronic_permittivity": 12.54}, "ground_state": {"method": "r²SCAN", "program": "dft", "energy_above_hull_meV_per_atom": 242, "magnetic_order": "none"}, "notes_on_the_results": {"notes": ["There is no first-order Raman line. Weaker scattering by pairs of phonons isn't calculated.", "A separate calculation of its harmonic spectrum, by frozen waves, found no imaginary mode at its own wavevectors.", "The remaining notes are on the crystal's structure and ground state.", "Learned potentials relaxed some other structures of this formula and put them higher, and DFT didn't calculate them, so one may still be lower.", "In r²SCAN, a gap as narrow as this crystal's is often half the real one, or less."]}, "run_times": {"this_property": ["r²SCAN DFPT Γ-point phonons, permittivity and Born charges with their ground state (4 atoms, 500 k-points, 5,324-point k-mesh for the density and further k-points of its own for the field's response): 89 s on 4 vCPUs (Intel Xeon)."]}}